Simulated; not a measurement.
{"material": "amorphous Ti₀.₆Y₀.₄O₁.₈ on SiGe", "family": "amorphous insulators on silicon, germanium and other cubic channels", "design": {"channel": "SiGe", "host": "Ti", "guest": "Y", "share": 0.4, "nitrogen": 0}, "what": "one periodic stack of amorphous Ti₀.₆Y₀.₄O₁.₈ and SiGe(001), with two interfaces", "formula": "Ti24Y16Ge44O88Si44", "method": "A stack is periodic, with two abrupt interfaces on SiGe(001), and has no native oxide, interlayer, hydrogen or fixed charge. The insulator has just enough extra anions to take the electrons of the faces' cut bonds. The channel is an unstrained, ordered cell of eight atoms, and not a random alloy. The insulator was melted and quenched between the faces by the learned potential PET-MAD, with every mass set to 25 u, under restraints that keep the channel whole, its back bonds free of anions, the anions apart and the film unpolarised. Then r²SCAN relaxed it for up to about eight steps at one k-point, with the channel's inner planes held, and lined up the two sides by the potentials at their atoms. The insulator's edges are medians over 6 cells of the glass alone, which PET-MAD quenched and r²SCAN relaxed. They are from PBE0 with 1/ε∞ of exact exchange, in one snapshot of PET-MAD's zero-point and 300 K vibrations. The channel's edges are HSE06's at r²SCAN's lattice, with the valence edge raised as spin–orbit coupling raises r²SCAN's. The code is our DFT code, but for the channel's lattice and spin–orbit shift and the glass's ε∞, which are VASP's.", "check_against_measurements": {"summary": "This method failed its check, against internal photoemission from one group on 12 channels and photoemission from seven groups on silicon. Between channels, a change in the insulator's conduction edge over the channel's valence edge was 0.68 eV off (root mean square), where 0.5 was allowed and predicting no change gives 0.70. A change of insulator was 0.69 eV off for electrons, against 0.64, and 0.87 for holes, against 0.92. Without silica, both were about twice as far off as predicting no change. Against internal photoemission, the conduction edges of insulators other than silica lay 0.5 eV too low on silicon, on average, and 0.5 eV too high on germanium. Barriers for holes were 0.7 eV too high on average, and Al₂O₃'s and HfO₂'s on silicon 0.9 to 2.3 eV too high. Nine of the alloy channels weren't compared, SiGe among them. The channel's gap, which the barrier for electrons subtracts, is unchecked, as are the density, the permittivity and the bonds.", "properties": {}}, "caveats": ["The potential feels no long-range field, and it sets where the ions near the interface end up, and so the interface's dipole. Melting eight pairs again in r²SCAN moved their mean barriers by up to 0.7 eV, and the standard errors leave that out.", "A stack has a gap if r²SCAN gives it over 0.3 eV at its one k-point. The others are averaged in, and the mean is unsound if they are the majority.", "By our own rule, a cell is partly crystallised if its cations' strongest Bragg peak is over half a perfect crystal's. Glassy ones have 0.15 to 0.4 of it, and some lie between.", "The hybrid's gaps of these glasses can miss those of real films by about 2 eV either way. Silica's is 9.9 eV against a measured 8.9 (Afanas'ev and Stesmans, 2000)."], "this_stack": {"electron_barrier_ev": 0.52, "hole_barrier_ev": 3.687, "r2scan_gap_at_one_k_point_ev": 0.374}, "mean_of_all_stacks": {"electron_barrier_ev": 1.137, "hole_barrier_ev": 3.067, "percent_with_a_gap": 80.0}, "partly_crystallised": false, "strongest_bragg_peak_of_the_cations": 0.29, "mean_atom_of_the_channel_faces": {"bonds_to_insulator_anions": 2.125, "bonds_to_insulator_cations": 0.0, "bonds_along_the_face": 0.0, "share_with_under_four_bonds": 0.0}, "largest_force_left_ev_angstrom": 0.054, "quench_ps": 14.1, "structure_from_learned_potential": {"lattice_angstrom": [[11.106, 0.0, 0.0], [0.0, 11.106, 0.0], [0.0, 0.0, 29.81]], "sites_fractional": [["Si", 0.9738, 0.9776, 0.4702], ["Ge", 0.2738, 0.2689, 0.4672], ["Si", 0.9857, 0.4841, 0.473], ["Ge", 0.2714, 0.7945, 0.4661], ["Si", 0.4789, 0.9977, 0.4917], ["Ge", 0.7735, 0.2785, 0.4626], ["Si", 0.4866, 0.4723, 0.4708], ["Ge", 0.7582, 0.771, 0.4579], ["Si", 0.1229, 0.3813, 0.4234], ["Ge", 0.3962, 0.1169, 0.4244], ["Si", 0.1173, 0.8856, 0.4194], ["Ge", 0.383, 0.6268, 0.4255], ["Si", 0.6216, 0.3804, 0.4185], ["Ge", 0.8821, 0.1237, 0.4205], ["Si", 0.6047, 0.89, 0.4204], ["Ge", 0.8899, 0.6246, 0.4207], ["Si", 0.0078, 0.2502, 0.3745], ["Ge", 0.2506, 0.0085, 0.3747], ["Si", 0.0072, 0.7513, 0.3728], ["Ge", 0.2485, 0.5066, 0.3759], ["Si", 0.5047, 0.2489, 0.3736], ["Ge", 0.7446, 0.0017, 0.374], ["Si", 0.5048, 0.7488, 0.3741], ["Ge", 0.75, 0.507, 0.3736], ["Si", 0.1223, 0.125, 0.326], ["Ge", 0.3778, 0.375, 0.326], ["Si", 0.1223, 0.625, 0.326], ["Ge", 0.3778, 0.875, 0.326], ["Si", 0.6223, 0.125, 0.326], ["Ge", 0.8778, 0.375, 0.326], ["Si", 0.6223, 0.625, 0.326], ["Ge", 0.8778, 0.875, 0.326], ["Si", 0.0027, 0.0, 0.2794], ["Ge", 0.2472, 0.25, 0.2794], ["Si", 0.0027, 0.5, 0.2794], ["Ge", 0.2472, 0.75, 0.2794], ["Si", 0.5027, 0.0, 0.2794], ["Ge", 0.7472, 0.25, 0.2794], ["Si", 0.5027, 0.5, 0.2794], ["Ge", 0.7472, 0.75, 0.2794], ["Si", 0.1223, 0.375, 0.2328], ["Ge", 0.3778, 0.125, 0.2328], ["Si", 0.1223, 0.875, 0.2328], ["Ge", 0.3778, 0.625, 0.2328], ["Si", 0.6223, 0.375, 0.2328], ["Ge", 0.8778, 0.125, 0.2328], ["Si", 0.6223, 0.875, 0.2328], ["Ge", 0.8778, 0.625, 0.2328], ["Si", 0.0027, 0.25, 0.1863], ["Ge", 0.2472, 0.0, 0.1863], ["Si", 0.0027, 0.75, 0.1863], ["Ge", 0.2472, 0.5, 0.1863], ["Si", 0.5027, 0.25, 0.1863], ["Ge", 0.7472, 0.0, 0.1863], ["Si", 0.5027, 0.75, 0.1863], ["Ge", 0.7472, 0.5, 0.1863], ["Si", 0.1223, 0.125, 0.1397], ["Ge", 0.3778, 0.375, 0.1397], ["Si", 0.1223, 0.625, 0.1397], ["Ge", 0.3778, 0.875, 0.1397], ["Si", 0.6223, 0.125, 0.1397], ["Ge", 0.8778, 0.375, 0.1397], ["Si", 0.6223, 0.625, 0.1397], ["Ge", 0.8778, 0.875, 0.1397], ["Si", 0.9999, 0.0032, 0.0933], ["Ge", 0.2453, 0.251, 0.0898], ["Si", 0.0054, 0.503, 0.0932], ["Ge", 0.2498, 0.7473, 0.0953], ["Si", 0.5055, 0.0003, 0.0944], ["Ge", 0.7469, 0.2483, 0.0916], ["Si", 0.5064, 0.4959, 0.0922], ["Ge", 0.7508, 0.7491, 0.0917], ["Si", 0.13, 0.3926, 0.0439], ["Ge", 0.3871, 0.1252, 0.0465], ["Si", 0.1228, 0.8722, 0.0508], ["Ge", 0.3923, 0.6353, 0.0506], ["Si", 0.6186, 0.3711, 0.042], ["Ge", 0.9005, 0.1493, 0.0452], ["Si", 0.6302, 0.8844, 0.0477], ["Ge", 0.887, 0.6282, 0.045], ["Si", 0.0073, 0.3494, 0.9826], ["Ge", 0.2813, 0.9627, 0.0072], ["Si", 0.0333, 0.7378, 0.0005], ["Ge", 0.2538, 0.5373, 0.0006], ["Si", 0.5161, 0.2252, 0.9944], ["Ge", 0.7476, 0.0308, 0.0035], ["Si", 0.5044, 0.7638, 0.0038], ["Ge", 0.7724, 0.4829, 0.0003], ["Y", 0.7689, 0.9251, 0.8093], ["O", 0.4929, 0.6424, 0.8744], ["Y", 0.3646, 0.8795, 0.9043], ["O", 0.2397, 0.2131, 0.7407], ["O", 0.5893, 0.0334, 0.6239], ["O", 0.7302, 0.7085, 0.5139], ["Y", 0.2917, 0.3446, 0.6815], ["Y", 0.8521, 0.6316, 0.8034], ["O", 0.7155, 0.5108, 0.7679], ["O", 0.3233, 0.5073, 0.9477], ["O", 0.904, 0.3326, 0.8752], ["O", 0.9958, 0.6058, 0.6316], ["O", 0.584, 0.9326, 0.7824], ["O", 0.677, 0.314, 0.721], ["O", 0.8486, 0.1095, 0.7933], ["Ti", 0.1518, 0.6696, 0.8525], ["O", 0.5804, 0.6828, 0.9701], ["O", 0.1867, 0.7602, 0.5144], ["Y", 0.6596, 0.3363, 0.6388], ["O", 0.2132, 0.2194, 0.8977], ["O", 0.2532, 0.5345, 0.8425], ["Ti", 0.363, 0.5494, 0.8906], ["O", 0.9439, 0.8361, 0.7851], ["O", 0.4285, 0.7932, 0.7354], ["O", 0.7766, 0.9858, 0.9463], ["O", 0.6649, 0.038, 0.8562], ["O", 0.08, 0.3246, 0.6864], ["Ti", 0.9547, 0.2361, 0.6463], ["Y", 0.2779, 0.6548, 0.7292], ["Y", 0.7754, 0.9975, 0.657], ["O", 0.7909, 0.19, 0.6267], ["Ti", 0.2594, 0.0878, 0.7739], ["O", 0.6381, 0.8616, 0.6901], ["O", 0.125, 0.0486, 0.8151], ["Y", 0.988, 0.2003, 0.8325], ["Ti", 0.8224, 0.8223, 0.5547], ["O", 0.8062, 0.9649, 0.5819], ["O", 0.2341, 0.2328, 0.5243], ["Y", 0.124, 0.1125, 0.5697], ["O", 0.3966, 0.3686, 0.4938], ["O", 0.2667, 0.7049, 0.8965], ["O", 0.3505, 0.1707, 0.8254], ["O", 0.1269, 0.7368, 0.6955], ["Ti", 0.095, 0.8858, 0.7956], ["Y", 0.3023, 0.3696, 0.8008], ["O", 0.6598, 0.0883, 0.7184], ["O", 0.1854, 0.7366, 0.7959], ["O", 0.3377, 0.3933, 0.6002], ["O", 0.4474, 0.3494, 0.7475], ["O", 0.2395, 0.6493, 0.5943], ["O", 0.0212, 0.449, 0.9438], ["O", 0.5854, 0.1923, 0.7968], ["O", 0.5171, 0.6171, 0.6006], ["O", 0.7269, 0.7304, 0.5958], ["Ti", 0.1345, 0.7627, 0.5702], ["O", 0.6046, 0.9523, 0.5131], ["O", 0.8657, 0.3468, 0.9971], ["O", 0.0095, 0.5884, 0.858], ["O", 0.6941, 0.7412, 0.8151], ["Y", 0.6624, 0.0993, 0.5575], ["O", 0.8936, 0.3311, 0.7517], ["O", 0.0522, 0.2123, 0.9695], ["Ti", 0.6304, 0.0154, 0.9142], ["O", 0.3462, 0.5418, 0.671], ["Y", 0.5045, 0.75, 0.8055], ["Y", 0.6755, 0.682, 0.904], ["O", 0.4352, 0.265, 0.9517], ["O", 0.3938, 0.8542, 0.9826], ["O", 0.4086, 0.3818, 0.8697], ["Ti", 0.5419, 0.2005, 0.7388], ["O", 0.9669, 0.7624, 0.5645], ["O", 0.8496, 0.3977, 0.6611], ["O", 0.6061, 0.5055, 0.6855], ["O", 0.4586, 0.5765, 0.7692], ["O", 0.9977, 0.0564, 0.8965], ["O", 0.7291, 0.4839, 0.5829], ["O", 0.779, 0.5302, 0.9435], ["O", 0.7223, 0.2281, 0.5132], ["O", 0.8764, 0.391, 0.4848], ["O", 0.315, 0.1504, 0.6023], ["O", 0.4538, 0.1151, 0.5258], ["O", 0.394, 0.9801, 0.6759], ["Ti", 0.4472, 0.0949, 0.638], ["O", 0.216, 0.4654, 0.7407], ["Ti", 0.905, 0.4791, 0.8961], ["O", 0.4013, 0.9122, 0.8347], ["O", 0.036, 0.0338, 0.5136], ["Ti", 0.5013, 0.0557, 0.8217], ["Ti", 0.6453, 0.6045, 0.5573], ["O", 0.009, 0.2941, 0.5932], ["Ti", 0.3901, 0.2523, 0.559], ["O", 0.183, 0.9509, 0.7446], ["Ti", 0.8004, 0.1876, 0.7421], ["Ti", 0.8142, 0.4688, 0.7155], ["Ti", 0.969, 0.6904, 0.6798], ["Ti", 0.3797, 0.2335, 0.8931], ["O", 0.4686, 0.086, 0.8934], ["O", 0.1449, 0.6522, 0.9867], ["O", 0.468, 0.2272, 0.6755], ["O", 0.0814, 0.8383, 0.8631], ["Y", 0.1159, 0.9324, 0.6714], ["O", 0.1623, 0.905, 0.5986], ["O", 0.4285, 0.0655, 0.7562], ["O", 0.0486, 0.0993, 0.6388], ["O", 0.983, 0.8085, 0.9562], ["O", 0.614, 0.1214, 0.9758], ["O", 0.5659, 0.8703, 0.9129], ["Y", 0.6434, 0.688, 0.6585], ["Ti", 0.9602, 0.8878, 0.903], ["Ti", 0.0595, 0.3926, 0.7427], ["O", 0.3694, 0.9012, 0.4937], ["O", 0.83, 0.834, 0.8771], ["Ti", 0.3604, 0.5537, 0.6105], ["O", 0.0297, 0.5302, 0.5211], ["O", 0.7834, 0.5549, 0.8629], ["Y", 0.9349, 0.4769, 0.5819], ["O", 0.9315, 0.8517, 0.6685], ["O", 0.5367, 0.2552, 0.5875], ["O", 0.2296, 0.9974, 0.9493], ["O", 0.5527, 0.536, 0.5128], ["O", 0.8657, 0.8805, 0.4875], ["Ti", 0.5657, 0.473, 0.744], ["O", 0.8074, 0.6361, 0.6961], ["Ti", 0.1228, 0.1176, 0.9295], ["O", 0.969, 0.5405, 0.7385], ["O", 0.1021, 0.3302, 0.7991], ["O", 0.8946, 0.1229, 0.7014], ["Ti", 0.5096, 0.9262, 0.7206]]}, "structure_after_r2scan": {"lattice_angstrom": [[11.106, 0.0, 0.0], [0.0, 11.106, 0.0], [0.0, 0.0, 29.81]], "sites_fractional": [["Si", 0.9703, 0.9732, 0.4682], ["Ge", 0.2648, 0.2705, 0.4645], ["Si", 0.982, 0.4852, 0.4694], ["Ge", 0.2689, 0.792, 0.4633], ["Si", 0.4811, 0.9925, 0.4803], ["Ge", 0.7705, 0.2778, 0.4628], ["Si", 0.4805, 0.471, 0.4679], ["Ge", 0.7545, 0.7687, 0.4564], ["Si", 0.1171, 0.3802, 0.4214], ["Ge", 0.3868, 0.1233, 0.4227], ["Si", 0.1151, 0.8818, 0.4183], ["Ge", 0.3788, 0.626, 0.4242], ["Si", 0.6194, 0.3768, 0.4185], ["Ge", 0.8781, 0.1234, 0.4207], ["Si", 0.6023, 0.8849, 0.4193], ["Ge", 0.8858, 0.6264, 0.4195], ["Si", 0.004, 0.2472, 0.3735], ["Ge", 0.2483, 0.0063, 0.3737], ["Si", 0.0054, 0.7502, 0.3715], ["Ge", 0.2466, 0.5039, 0.3746], ["Si", 0.5027, 0.2485, 0.3725], ["Ge", 0.7433, 0.9994, 0.3735], ["Si", 0.5027, 0.7466, 0.3728], ["Ge", 0.7478, 0.5039, 0.3731], ["Si", 0.1223, 0.125, 0.326], ["Ge", 0.3778, 0.375, 0.326], ["Si", 0.1223, 0.625, 0.326], ["Ge", 0.3778, 0.875, 0.326], ["Si", 0.6223, 0.125, 0.326], ["Ge", 0.8778, 0.375, 0.326], ["Si", 0.6223, 0.625, 0.326], ["Ge", 0.8778, 0.875, 0.326], ["Si", 0.0027, 0.0, 0.2794], ["Ge", 0.2472, 0.25, 0.2794], ["Si", 0.0027, 0.5, 0.2794], ["Ge", 0.2472, 0.75, 0.2794], ["Si", 0.5027, 0.0, 0.2794], ["Ge", 0.7472, 0.25, 0.2794], ["Si", 0.5027, 0.5, 0.2794], ["Ge", 0.7472, 0.75, 0.2794], ["Si", 0.1223, 0.375, 0.2328], ["Ge", 0.3778, 0.125, 0.2328], ["Si", 0.1223, 0.875, 0.2328], ["Ge", 0.3778, 0.625, 0.2328], ["Si", 0.6223, 0.375, 0.2328], ["Ge", 0.8778, 0.125, 0.2328], ["Si", 0.6223, 0.875, 0.2328], ["Ge", 0.8778, 0.625, 0.2328], ["Si", 0.0027, 0.25, 0.1863], ["Ge", 0.2472, 0.0, 0.1863], ["Si", 0.0027, 0.75, 0.1863], ["Ge", 0.2472, 0.5, 0.1863], ["Si", 0.5027, 0.25, 0.1863], ["Ge", 0.7472, 0.0, 0.1863], ["Si", 0.5027, 0.75, 0.1863], ["Ge", 0.7472, 0.5, 0.1863], ["Si", 0.1223, 0.125, 0.1397], ["Ge", 0.3778, 0.375, 0.1397], ["Si", 0.1223, 0.625, 0.1397], ["Ge", 0.3778, 0.875, 0.1397], ["Si", 0.6223, 0.125, 0.1397], ["Ge", 0.8778, 0.375, 0.1397], ["Si", 0.6223, 0.625, 0.1397], ["Ge", 0.8778, 0.875, 0.1397], ["Si", 0.9968, 0.0029, 0.0933], ["Ge", 0.2433, 0.2517, 0.0899], ["Si", 0.0035, 0.504, 0.0926], ["Ge", 0.2492, 0.7471, 0.0952], ["Si", 0.5044, 0.0005, 0.0942], ["Ge", 0.7459, 0.2472, 0.0907], ["Si", 0.5042, 0.4962, 0.0919], ["Ge", 0.749, 0.751, 0.0916], ["Si", 0.1233, 0.3882, 0.0427], ["Ge", 0.3821, 0.1232, 0.046], ["Si", 0.119, 0.8703, 0.0507], ["Ge", 0.388, 0.6328, 0.0492], ["Si", 0.6147, 0.3696, 0.0409], ["Ge", 0.9033, 0.1506, 0.044], ["Si", 0.6275, 0.8849, 0.0463], ["Ge", 0.8828, 0.6282, 0.0438], ["Si", 0.0008, 0.3468, 0.981], ["Ge", 0.2761, 0.9609, 0.007], ["Si", 0.0317, 0.7357, 1.0], ["Ge", 0.2466, 0.5346, 0.9998], ["Si", 0.5108, 0.2214, 0.9938], ["Ge", 0.746, 0.0315, 0.0026], ["Si", 0.4996, 0.7639, 0.0037], ["Ge", 0.7689, 0.4806, 0.9994], ["Y", 0.7586, 0.9171, 0.8087], ["O", 0.4882, 0.6318, 0.8724], ["Y", 0.3576, 0.8755, 0.9045], ["O", 0.2301, 0.2045, 0.739], ["O", 0.5797, 0.0279, 0.6202], ["O", 0.7247, 0.7034, 0.5122], ["Y", 0.2849, 0.3417, 0.6804], ["Y", 0.8428, 0.6225, 0.8021], ["O", 0.7062, 0.4999, 0.7659], ["O", 0.3166, 0.5047, 0.946], ["O", 0.8965, 0.3299, 0.8734], ["O", 0.9823, 0.5929, 0.6286], ["O", 0.5744, 0.9242, 0.7812], ["O", 0.6667, 0.3031, 0.7195], ["O", 0.8386, 0.0999, 0.7914], ["Ti", 0.1449, 0.6631, 0.851], ["O", 0.5705, 0.683, 0.9682], ["O", 0.1866, 0.7608, 0.5131], ["Y", 0.6506, 0.3293, 0.6356], ["O", 0.2044, 0.2131, 0.8933], ["O", 0.2456, 0.5283, 0.8402], ["Ti", 0.3559, 0.5439, 0.8892], ["O", 0.9345, 0.8307, 0.783], ["O", 0.4171, 0.7851, 0.7349], ["O", 0.7691, 0.9807, 0.9446], ["O", 0.6551, 0.0314, 0.8551], ["O", 0.072, 0.3166, 0.6843], ["Ti", 0.9448, 0.2282, 0.6434], ["Y", 0.2655, 0.6479, 0.7286], ["Y", 0.7629, 0.9877, 0.654], ["O", 0.7827, 0.1817, 0.6241], ["Ti", 0.2499, 0.0784, 0.7719], ["O", 0.6263, 0.8519, 0.6873], ["O", 0.114, 0.0424, 0.8125], ["Y", 0.9755, 0.1934, 0.8316], ["Ti", 0.8166, 0.8141, 0.5532], ["O", 0.7974, 0.9574, 0.5794], ["O", 0.2275, 0.2274, 0.5214], ["Y", 0.1193, 0.105, 0.5677], ["O", 0.3878, 0.3689, 0.4904], ["O", 0.2631, 0.7007, 0.8932], ["O", 0.3419, 0.1609, 0.823], ["O", 0.1135, 0.7262, 0.6933], ["Ti", 0.0852, 0.8793, 0.7945], ["Y", 0.2907, 0.3591, 0.8001], ["O", 0.6483, 0.0786, 0.7154], ["O", 0.1757, 0.7297, 0.7943], ["O", 0.3258, 0.3859, 0.6034], ["O", 0.4376, 0.3409, 0.7459], ["O", 0.2284, 0.6378, 0.592], ["O", 0.0174, 0.4466, 0.9419], ["O", 0.5747, 0.1816, 0.7946], ["O", 0.5099, 0.605, 0.5991], ["O", 0.7189, 0.7235, 0.5941], ["Ti", 0.1295, 0.7556, 0.5678], ["O", 0.6015, 0.9538, 0.5081], ["O", 0.8561, 0.3441, 0.9905], ["O", 0.0015, 0.583, 0.856], ["O", 0.6854, 0.7329, 0.8123], ["Y", 0.6552, 0.0938, 0.5539], ["O", 0.8848, 0.3185, 0.7488], ["O", 0.0485, 0.2116, 0.9654], ["Ti", 0.6237, 0.0115, 0.9137], ["O", 0.3373, 0.5409, 0.6708], ["Y", 0.4944, 0.7418, 0.8051], ["Y", 0.6686, 0.6776, 0.9038], ["O", 0.427, 0.2584, 0.9508], ["O", 0.3881, 0.8534, 0.9817], ["O", 0.3986, 0.3736, 0.8675], ["Ti", 0.5317, 0.1917, 0.7365], ["O", 0.9611, 0.7522, 0.5617], ["O", 0.8381, 0.3868, 0.66], ["O", 0.5951, 0.4943, 0.6836], ["O", 0.4509, 0.5698, 0.767], ["O", 0.9899, 0.0502, 0.894], ["O", 0.7239, 0.4772, 0.5804], ["O", 0.7755, 0.5337, 0.9427], ["O", 0.73, 0.2273, 0.515], ["O", 0.8712, 0.3954, 0.4834], ["O", 0.3143, 0.1309, 0.5958], ["O", 0.4533, 0.1162, 0.5178], ["O", 0.3882, 0.9682, 0.6737], ["Ti", 0.4369, 0.0845, 0.636], ["O", 0.2063, 0.4569, 0.7398], ["Ti", 0.8981, 0.4756, 0.8954], ["O", 0.392, 0.9058, 0.8336], ["O", 0.032, 0.0268, 0.5122], ["Ti", 0.4904, 0.0489, 0.8212], ["Ti", 0.638, 0.5978, 0.5557], ["O", 0.9996, 0.2866, 0.5907], ["Ti", 0.3893, 0.2355, 0.5522], ["O", 0.1728, 0.9411, 0.7426], ["Ti", 0.7901, 0.1753, 0.7397], ["Ti", 0.8057, 0.456, 0.7144], ["Ti", 0.9571, 0.6787, 0.6764], ["Ti", 0.3714, 0.228, 0.8929], ["O", 0.4602, 0.0808, 0.8912], ["O", 0.1415, 0.6511, 0.9834], ["O", 0.4561, 0.2177, 0.6732], ["O", 0.0721, 0.8321, 0.8615], ["Y", 0.1003, 0.922, 0.6698], ["O", 0.1534, 0.8958, 0.5981], ["O", 0.4182, 0.0566, 0.7536], ["O", 0.0395, 0.0922, 0.6364], ["O", 0.9794, 0.8064, 0.9553], ["O", 0.6101, 0.1211, 0.9739], ["O", 0.5586, 0.8662, 0.9103], ["Y", 0.6346, 0.6775, 0.6567], ["Ti", 0.9522, 0.8823, 0.9021], ["Ti", 0.0508, 0.3819, 0.7409], ["O", 0.3671, 0.9011, 0.4883], ["O", 0.8228, 0.8264, 0.8756], ["Ti", 0.3507, 0.5446, 0.6102], ["O", 0.0311, 0.5284, 0.5175], ["O", 0.7752, 0.5489, 0.8616], ["Y", 0.9297, 0.4689, 0.5753], ["O", 0.9181, 0.8401, 0.6646], ["O", 0.5309, 0.2526, 0.5834], ["O", 0.2236, 0.9962, 0.9482], ["O", 0.5483, 0.5308, 0.5105], ["O", 0.8614, 0.8771, 0.4856], ["Ti", 0.5555, 0.4646, 0.7423], ["O", 0.7981, 0.6243, 0.6942], ["Ti", 0.1162, 0.1133, 0.927], ["O", 0.9587, 0.528, 0.7371], ["O", 0.0917, 0.3203, 0.7976], ["O", 0.8832, 0.1091, 0.6991], ["Ti", 0.4998, 0.9166, 0.7198]]}, "definitions": "The barrier for holes is the channel's valence edge less the insulator's, and that for electrons is the insulator's conduction edge less the channel's. By our own rule, the glass's valence edge passes over one filled level for every 20 anions, which in oxides usually puts it 0.2 to 0.7 eV under the highest, and with nitrogen can put it further. Its conduction edge passes over up to as many empty levels that are spread over fewer than ten atoms.", "run_times": ["r²SCAN and HSE06 on the channel's crystal in our DFT code (8 atoms): 40 s on 16 vCPUs (AMD EPYC).", "melt, quench and vibrations of the glass with PET-MAD, 6 runs (98 atoms): 1,936 to 2,183 s each on 4 vCPUs (AMD EPYC).", "r²SCAN relaxation of the glass in our DFT code, 6 runs (98 atoms): 217 to 572 s each on 16 vCPUs (AMD EPYC, Intel Xeon).", "levels of the glass in our DFT code, once with HSE06 and twice with dielectric-dependent PBE0, 6 runs (98 atoms): 278 to 451 s each on 16 vCPUs (AMD EPYC).", "melt and quench of the insulator on the channel with PET-MAD, 10 runs (216 atoms): 794 to 1,405 s each on 16 vCPUs (AMD EPYC).", "r²SCAN relaxation of the stack in our DFT code, 10 runs (216 atoms): 167 to 406 s each on 16 vCPUs (AMD EPYC, Intel Xeon)."]}